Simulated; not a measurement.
{"formula": "CsRb3Cd2Pb2", "space_group": "Pm", "property": "band gap under pressure", "method": {"name": "r²SCAN, from cells of slightly less and more volume with the shape and atoms relaxed, at 0 K", "program": "dft", "known_error": "In our tests of r²SCAN on nine mostly stiff crystals without moments, the gap's dE/d ln V was on average 1.0 eV from the measured one and its dE/dP 7 meV per GPa, though a soft crystal's error per GPa can be many times that."}, "notes": ["The slopes leave out spin–orbit coupling, which can change them.", "The remaining notes are on the crystal's structure and ground state.", "Without spin–orbit coupling, the gap in r²SCAN of a compound of Pb, Bi or Po can be far wider than the real one, as it is in PbTe and Bi₂Te₃."], "caution": "Some of these results are doubtful; see the notes after them.", "structure": {"cell": {"a": 7.209, "b": 6.87, "c": 7.459, "beta": 105.98}, "sites": [["Cs", "1a", 0, 0, 0], ["Rb", "1a", 0.3428, 0, 0.6641], ["Rb", "1b", 0.0606, 0.5, 0.3582], ["Rb", "1b", 0.7134, 0.5, 0.6928], ["Cd", "2c", 0.5341, 0.2499, 0.1785], ["Pb", "1a", 0.7776, 0, 0.4476], ["Pb", "1b", 0.2792, 0.5, 0.9189]], "relaxed_in": "r²SCAN", "starting_structure": "a calculated one from the Open Quantum Materials Database"}, "values": {"gap_slope_with_pressure_meV_per_GPa": 24.4, "gap_slope_with_log_volume_eV": -0.29, "least_direct_gap_slope_with_log_volume_eV": 0.25, "hydrostatic_bulk_modulus_GPa": 11.9}, "ground_state": {"method": "r²SCAN", "program": "dft", "energy_above_hull_meV_per_atom": 2, "band_gap_eV": 0.34, "band_gap_with_spin_orbit_eV": 0.3, "magnetic_order": "none"}, "notes_on_the_results": {"notes": ["With 1% less and more volume (steps of 0.01 in ln V), and the shape and atoms relaxed, the pressure changes by +0.12 and −0.12 GPa, which is a bulk modulus of 11.9 GPa. Each 1% of volume changes a by 0.34%, b by 0.41% and c by 0.27%, and the angles too.", "The r²SCAN gap changes by +2 meV when squeezed and by −4 meV when stretched, so dE/d ln V is −0.29 eV and dE/dP is 24.4 meV per GPa.", "The least direct gap changes by −3 meV when squeezed and by +1 meV when stretched, so its dE/d ln V is 0.25 eV and its dE/dP is −20.6 meV per GPa. The two sides differ, so that slope is rough.", "A slope of under 1 eV in the volume is within the method's error, so even its sign is unsure."]}, "run_times": {"this_property": ["r²SCAN relaxation in a fixed cell, 7 runs (8 atoms, 120 k-points): from 12 s (1 step) to 27 s (3 steps) on 16 vCPUs (Intel Xeon), summing to 2.4 min.", "r²SCAN single point with band energies, 3 runs (8 atoms, 72 k-points, bands at 50 k-points): 42 to 49 s each on 4 vCPUs (Intel Xeon), summing to 2.3 min.", "Together these used 48 vCPU-minutes."]}}